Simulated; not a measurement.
{"formula": "LuS", "space_group": "Fm-3m", "property": "shifts of the vibrations at Γ with pressure", "method": {"name": "harmonic modes at Γ, from force constants by perturbation theory in r²SCAN, in cells with 2% less and more volume, with the shape and atoms relaxed", "program": "The DFT code, with our own scripts for the modes and their slopes", "known_error": "In our only test on a metal, Sb, the slope was nearly twice the measured one, while in 14 insulators without moments, half of 62 measured slopes, all under 10 cm⁻¹ per GPa, were met within 0.4."}, "notes": ["A Grüneisen parameter is −d ln ν/d ln V, and a slope is that times the frequency over the bulk modulus, both at zero pressure and 0 K.", "In our tests on 20 non-magnetic metals in r²SCAN, 1.5 times the k-points along each axis changed the highest line's Grüneisen parameter by 3% or less in 18, and by 10 and 14% in the other two.", "In our tests, two codes' Grüneisen parameters differed by up to 0.15 for lines above 170 cm⁻¹, and mostly by up to 0.4 for those from 90 to 150, and none under 90 was compared.", "The k-points can move a metal's low modes far: in our tests a denser mesh raised one by half in one metal, and made a large imaginary one real in another."], "caution": "Some of these results are doubtful; see the notes after them.", "structure": {"cell": {"a": 5.361}, "sites": [["Lu", "4a", 0, 0, 0], ["S", "4b", 0.5, 0.5, 0.5]], "relaxed_in": "r²SCAN", "starting_structure": "a measured one from the Crystallography Open Database"}, "values": {"highest_mode_slope_cm-1_per_GPa": 4.8, "highest_mode_gruneisen_parameter": 1.9, "least_gruneisen_parameter_of_modes_from_50_cm-1": 1.9, "modes": [{"frequency_cm-1": 282, "symmetry": "T1u", "allowed_in": "infrared", "gruneisen_parameter": 1.9, "slope_cm-1_per_GPa": 4.8, "kinetic_energy_and_motion": "S 85%, Lu 15%"}], "bulk_modulus_GPa": 111}, "ground_state": {"method": "r²SCAN", "program": "dft", "energy_above_hull_meV_per_atom": 0, "magnetic_order": "none"}, "notes_on_the_results": {"notes": ["If it's really a metal, free electrons largely hide the infrared lines.", "A separate calculation of its harmonic spectrum, by frozen waves, found no imaginary mode at its own wavevectors."]}, "run_times": {"this_property": ["r²SCAN relaxation in a fixed cell, 3 runs (2 atoms, 5,488 k-points, 1 step): 4 s each on 4 vCPUs (AMD EPYC), summing to 12 s.", "r²SCAN DFPT Γ-point phonons with their ground state, 3 runs (2 atoms, 17×17×17 k-mesh): 14 to 43 s each on 16 vCPUs, summing to 78 s.", "Together these used 22 vCPU-minutes."]}}